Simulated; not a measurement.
{"formula": "La2PdSn2", "space_group": "C2/m", "property": "Mössbauer parameters", "of": {"nucleus": "119Sn"}, "method": {"name": "r²SCAN", "program": "dft", "known_error": "In our tests its isomer shifts missed 27 measured ones by 0.12 mm/s on average, and its splittings were typically a quarter off, and too large for tin(II)."}, "notes": ["The parameters are for atoms at rest. The splitting has the sign of eQVzz, for the excited nucleus's tabulated quadrupole moment Q of −132 mb (Stone, IAEA, INDC(NDS)-0833, 2021). A site's number counts its element's sites in the structure's order.", "The hyperfine field rests on the calculated magnetic order, leaves out its orbital and dipolar parts, and isn't given as a value. At Sb in Pd₂MnSb it was 15% too large (Phys. Rev. C 13, OSTI 7362589).", "The isomer shift is against CaSnO₃ or SnO₂, from the density at the nucleus by a straight line that is fitted to measured shifts. How well it ranks similar crystals hasn't been tested.", "Spin–orbit coupling is left out, which can move the gradients at and beside Sn. In our tests it moved some heavy elements' by next to nothing, and Bi's in Bi₂Se₃ by over half.", "The gradients are those of the magnetic state, whose order, uneven filling of the orbitals or slight distortion can give a site a gradient or an asymmetry that the structure's symmetry forbids."], "caution": "The crystal's structure or ground state is in some doubt; see the notes after the results.", "values": {"sites": {"Sn1": {"isomer_shift_mm_per_s": 1.86, "quadrupole_splitting_mm_per_s": -1.44, "Vzz_1e21_V_per_m2": 17.4, "asymmetry": 0.03, "Vzz_axis": "along a", "contact_hyperfine_field_T": null}, "Sn2": {"isomer_shift_mm_per_s": 1.88, "quadrupole_splitting_mm_per_s": -1.41, "Vzz_1e21_V_per_m2": 16.9, "asymmetry": 0.2, "Vzz_axis": "along c (towards a neighbouring Sn)", "contact_hyperfine_field_T": null}}, "mean_isomer_shift_mm_per_s": 1.87}, "structure": {"cell": {"a": 11.428, "b": 4.743, "c": 11.585, "beta": 117.89}, "sites": [["La", "4i", 0.0146, 0, 0.3356], ["La", "4i", 0.1867, 0, 0.1178], ["Pd", "4i", 0.2751, 0, 0.6598], ["Sn", "4i", 0.3513, 0, 0.44], ["Sn", "4i", 0.4782, 0, 0.1178]], "relaxed_in": "r²SCAN", "starting_structure": "a calculated one from the Alexandria database"}, "ground_state": {"method": "r²SCAN", "program": "dft", "energy_above_hull_meV_per_atom": 15, "magnetic_order": "ferromagnetic", "kind_of_order_is_decided_in_this_method": false}, "notes_on_the_results": {"notes": ["At Sn1 the calculation gives a contact hyperfine field of +0.1 T, counted as positive along the crystal's net spin moment.", "At Sn2 the calculation gives a contact hyperfine field of −1.9 T, counted as positive along the crystal's net spin moment.", "By Löwdin's projections, Sn1's valence shell holds 1.38 s and 2.94 p electrons, of which the p orbital along the axis of Vzz holds 0.84 electrons, and the two across it 1.05 each on average; Sn2's valence shell holds 1.36 s and 3.06 p electrons, of which the p orbital along the axis of Vzz holds 0.85 electrons, and the two across it 1.11 each on average. These counts move charge from anions to cations, so they compare only between sites with like neighbours, and to about 0.03 electron. They can explain a change of tens of percent in a gradient, but no smaller one. In a few test crystals an s electron was worth about +3.6 mm/s of shift, and a p electron −0.4.", "The remaining notes are on the crystal's structure and ground state.", "The magnetic order is undecided, since the lowest states are too close to rank with confidence. DFT often gives a metal weak moments that the real one lacks, so this one's may not be real."]}, "run_times": {"this_property": ["r²SCAN single point with electric field gradients, 2 runs (10 atoms, spin-polarised): 2.5 min (800 k-points) and 4.9 min (1,512 k-points) on 16 vCPUs.", "r²SCAN single point (10 atoms, 450 k-points, spin-polarised): 2.5 min on 16 vCPUs (AMD EPYC).", "Together these used 2.6 vCPU-hours."]}}